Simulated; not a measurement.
{"formula": "CrVSe4", "space_group": "P-6m2", "property": "magnetic ground state among collinear orders", "method": {"name": "r²SCAN+rVV10", "program": "dft", "known_error": "On insulators without a U in our tests, it told rightly whether a magnet has a net moment or is an antiferromagnet in 124 of 135, missed measured ordered moments by 0.4 μB on average, and gave an order to 9 of 22 that really have none. Its competing phases and elements may have used any of our builds. Put on one zero, their energies agreed within 0.13 meV per atom in nine of ten, but about one magnetic run in fifty ended in another state."}, "notes": ["The moments are spins alone, and a site's is that within a sphere whose radius is about 0.4 of its atom's shortest bond.", "A label such as Se1 counts that element's sites, in the structure's order."], "caution": "Some of these results are doubtful; see the notes after them.", "structure": {"cell": {"a": 3.318, "c": 12.857}, "sites": [["Cr", "1a", 0, 0, 0], ["V", "1d", "1/3", "2/3", 0.5], ["Se", "2g", 0, 0, 0.3766], ["Se", "2h", "1/3", "2/3", 0.1217]], "relaxed_in": "r²SCAN+rVV10", "starting_structure": "a calculated one from the Open Quantum Materials Database"}, "values": {"magnetic_order": "ferrimagnetic", "kind_of_order_is_decided_in_this_method": false, "net_moment_μB_per_formula_unit": 1.0, "magnetisation_T": 0.095, "site_moments_μB": {"Cr": [2.18, -2.18], "V": 1.04, "Se1": -0.09, "Se2": [0.07, -0.07]}, "list_of_orders": [{"order": "the ground state's order (spins opposed in 2/3 of the Cr–Cr pairs at 3.36 Å, none of the V–V pairs at 3.36 Å and half of the Cr–V pairs at 6.66 Å)", "energy_meV_per_magnetic_atom": -59}, {"order": "Cr opposed to V (spins opposed in none of the Cr–Cr pairs at 3.36 Å, none of the V–V pairs at 3.36 Å and all of the Cr–V pairs at 6.66 Å)", "energy_meV_per_magnetic_atom": -1.8}, {"order": "spins opposed in none of the Cr–Cr pairs at 3.36 Å, none of the V–V pairs at 3.36 Å and half of the Cr–V pairs at 6.66 Å", "energy_meV_per_magnetic_atom": -0.6}, {"order": "parallel spins", "energy_meV_per_magnetic_atom": 0}]}, "ground_state": {"method": "r²SCAN+rVV10", "program": "dft", "energy_above_hull_meV_per_atom": 87}, "notes_on_the_results": {"notes": ["By their coarse meshes of k-points, the list's energies can be several meV off.", "The magnetic order is undecided, since the states that were compared may fill their orbitals differently. The values are for the one that ends lowest. Spins are opposed in 2/3 of the Cr–Cr pairs at 3.32 Å and in none of the V–V pairs at 3.32 Å.", "This is the lowest state found from nine collinear starts. The list's distances and energies, per Cr or V atom, are from rougher runs with fewer k-points, on the structure relaxed from parallel spins. With the two compared states relaxed and with the full k-points, this state lies 68 meV per Cr or V atom below parallel spins. The list leaves out further states, from +20 up.", "This order drops a symmetry axis through the Cr and V ions, whose partly filled d level can then take a filling of its orbitals that parallel spins may have missed. So its difference from parallel spins may not be a coupling of the spins, and the order is in doubt.", "In its magnetic order, a distortion strains the crystal by up to 0.3% and shifts atoms by up to 0.01 Å, which is averaged out in the structure that is given.", "Calculated moments can open a gap as narrow as this crystal's in one that is really a metal, as r²SCAN's do in TaSe₂, though a real gap may also be wider."]}}